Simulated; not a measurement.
{"series": "AlH2(hfac)* (hfac is hexafluoroacetylacetonate, C5HO2F6), on the clean faces of conductors", "what_changes": "the face", "about": "These values are gathered from the members' own records, and the series may have further members that aren't given here. A pair of members is compared in the methods that have both. The methods disagree on it if two put it in opposite orders, each by more than any stated margin, and it's otherwise too close to tell if one is within that margin. Signs are counted likewise. A percentage is null where the mean size is within the margin. Agreement between methods doesn't show that they're right.", "quantities": [{"quantity": "the energy of AlH2(hfac)(g) → AlH2(hfac)*, in eV", "methods_and_checks": ["Plane-wave PAW DFT. rev-vdW-DF2 made the structures and vibrations, from starts that learned potentials proposed, and r²SCAN+rVV10, optB88-vdW and RPBE are single points on those structures. optB88-vdW is close kin to rev-vdW-DF2, so their agreement shows little, and RPBE has no dispersion, so it binds large fragments too weakly. A star marks what is adsorbed. Each fragment is alone in its cell on a clean face, where a film that grows is crowded and rough. Energies are electronic, with no zero-point energy unless they say so. Against 9 binding energies of H, O and small molecules on Ru, Rh and Ir, derived from measurements, the mean absolute error was 0.33 eV (29% of the mean size) in rev-vdW-DF2, 0.49 (43%) in r²SCAN+rVV10, 0.33 (29%) in optB88-vdW and 0.29 (25%) in RPBE. In rev-vdW-DF2, all of them were too strong. RPBE's error is mostly that of NH₃ and two alkanes, which it binds too weakly or not at all. In rev-vdW-DF2, 7 differences between them of over 0.2 eV (0.61 on average) were 25% off, and 100% had the right sign. So rev-vdW-DF2 missed our pass mark (0.2 eV and 25%, with differences under 50% off and 85% right in sign). Trends between faces are barely tested. No measured case had a halogen, a precursor or a large ligand, or was on Mo or a compound. In all 26 whole reactions that were checked against tabulated enthalpies (of metal halides, carbonyls and RuO₄), all four methods put the way from the gaseous precursor to the film too far uphill, by a mean 1.6 to 1.9 eV a molecule (47% to 57% of the mean size). Their spread doesn't show this error, and how it's shared among the steps is unknown."], "members": [{"member": "Cu(111)", "note": "It is 0.30 eV higher in rev-vdW-DF2 in the lowest pose found with no bond past the usual limit.", "rev-vdW-DF2": -1.4, "r²SCAN+rVV10": -1.9, "optB88-vdW": -1.37, "RPBE": -0.37}, {"member": "Rh(111)", "note": "In DFT 5 of its 6 starts didn't stay whole, and the lowest of those became AlH(hfac)* + H*, so this minimum may be a high and short-lived one, whose energy is no guide to how strongly the face binds it.", "rev-vdW-DF2": -3.08, "r²SCAN+rVV10": -3.94, "optB88-vdW": -2.99, "RPBE": -0.79}, {"member": "Ru(0001)", "note": "In DFT 2 of its 4 starts didn't stay whole, and the lowest of those became AlH(hfac)* + H*, so this minimum may be a high and short-lived one, whose energy is no guide to how strongly the face binds it.", "rev-vdW-DF2": -3.79, "r²SCAN+rVV10": -4.55, "optB88-vdW": -3.7, "RPBE": -1.32}, {"member": "η₂-CuAl(001)", "rev-vdW-DF2": -3.37, "r²SCAN+rVV10": -3.68, "optB88-vdW": -3.6, "RPBE": -1.63}, {"member": "θ-CuAl₂(001)", "rev-vdW-DF2": -2.73, "r²SCAN+rVV10": -3.02, "optB88-vdW": -2.96, "RPBE": -1.09}, {"member": "θ-CuAl₂(101)", "rev-vdW-DF2": -2.02, "r²SCAN+rVV10": -2.38, "optB88-vdW": -2.17, "RPBE": -0.3}], "agreement": {"margin": 0.05, "all methods but RPBE": {"on_each_member's_sign": {"agree": 6, "disagree": 0}, "on_each_pair's_order": {"agree": 13, "disagree": 1, "too_close_to_tell": 1}}, "all methods": {"on_each_member's_sign": {"agree": 6, "disagree": 0}, "on_each_pair's_order": {"agree": 11, "disagree": 4}}, "r²SCAN+rVV10 against rev-vdW-DF2": {"on_each_member's_sign": {"agree": 6, "disagree": 0}, "on_each_pair's_order": {"agree": 14, "disagree": 1}, "mean_difference": -0.513, "mean_absolute_difference_as_percent_of_the_mean_size": 18.8, "mean_absolute_difference_in_changes_between_members_as_percent_of_their_mean_size": 26.5}, "optB88-vdW against rev-vdW-DF2": {"on_each_member's_sign": {"agree": 6, "disagree": 0}, "on_each_pair's_order": {"agree": 14, "disagree": 0, "too_close_to_tell": 1}, "mean_difference": -0.0667, "mean_absolute_difference_as_percent_of_the_mean_size": 5.0, "mean_absolute_difference_in_changes_between_members_as_percent_of_their_mean_size": 16.8}, "RPBE against rev-vdW-DF2": {"on_each_member's_sign": {"agree": 6, "disagree": 0}, "on_each_pair's_order": {"agree": 12, "disagree": 3}, "mean_difference": 1.82, "mean_absolute_difference_as_percent_of_the_mean_size": 66.4, "mean_absolute_difference_in_changes_between_members_as_percent_of_their_mean_size": 56.1}}}]}